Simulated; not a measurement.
{"formula": "Mg8Ga2Sn", "space_group": "C2/m", "property": "relaxed structure and formation energy", "method": {"name": "r²SCAN", "program": "dft", "known_error": "On alloys and other crystals with few anions or none in our tests, it missed measured formation enthalpies by 0.05 eV per atom and volumes by 1.5% on average. Its competing phases and elements may have used any of our builds. Put on one zero, their energies agreed within 0.13 meV per atom in nine of ten, but about one magnetic run in fifty ended in another state."}, "notes": ["A learned potential took the relaxation's first steps, and DFT finished it. No distortion of lower symmetry was looked for, except any that an order of spins or orbitals brings, so the crystal may be unstable against one.", "The values with spin–orbit coupling rest on a further run, with no atom moved. All the others leave it out.", "The hull is built from a list of measured and predicted phases of these elements, in the same method. Most of those were relaxed by a learned potential and then loosely by DFT, which in a few left the potential's cell as it was.", "The states at the Fermi level are averaged over about 0.1 eV.", "A label such as Mg1 counts that element's sites, in the structure's order.", "The formation energy is relative to hcp Mg, α-Ga and grey Sn.", "Our list of phases has no other structure of this formula, so none was compared.", "r²SCAN puts grey tin, the reference for Sn, about 0.1 eV per atom too far below white tin, the metal (against the real difference in Mehl et al., arXiv:2010.07168). So a metal's formation energy can be about 0.1 eV too high for each Sn atom, as our fit to measured intermetallics also finds, with a wide scatter. That changes its energy above the hull only where elemental Sn is a competing phase."], "structure": {"cell": {"a": 16.205, "b": 4.551, "c": 6.966, "beta": 114.25}, "sites": [["Mg", "4i", 0.0953, 0, 0.4676], ["Mg", "4i", 0.1744, 0, 0.9377], ["Mg", "4i", 0.3114, 0, 0.7174], ["Mg", "4i", 0.4704, 0, 0.2421], ["Ga", "4i", 0.3172, 0, 0.3238], ["Sn", "2a", 0, 0, 0]], "relaxed_in": "r²SCAN", "before_relaxation": {"source": "a calculated one from the Alexandria database", "space_group": "C2/m", "cell": {"a": 16.253, "b": 4.547, "c": 7.082, "beta": 113.53}, "sites": [["Mg", "4i", 0.0967, 0, 0.4677], ["Mg", "4i", 0.1745, 0, 0.9349], ["Mg", "4i", 0.3153, 0, 0.7237], ["Mg", "4i", 0.469, 0, 0.2446], ["Ga", "4i", 0.3126, 0, 0.3225], ["Sn", "2a", 0, 0, 0]]}}, "values": {"formation_energy_eV_per_atom": -0.109, "energy_above_hull_meV_per_atom": 52, "cohesive_energy_eV_per_atom": 2.17, "band_gap_eV": 0.0, "states_at_fermi_level_per_eV_per_atom": 0.28, "unenhanced_sommerfeld_coefficient_mJ_per_K2_per_mol_of_atoms": 0.65, "density_g_per_cm3": 3.21, "volume_Å3_per_atom": 21.29, "magnetic_order": "none", "formation_energy_with_spin_orbit_eV_per_atom": -0.109, "band_gap_with_spin_orbit_eV": 0.0, "states_at_fermi_level_with_spin_orbit_per_eV_per_atom": 0.28, "dimensions_of_bonding": 3, "is_polar": false, "nearest_neighbours_Å": {"Mg–Ga": 2.73, "Mg–Sn": 2.98}, "neighbours": {"Mg1": "2 Ga at 2.76 Å, 1 Sn at 2.98 Å and 9 Mg at 2.99 to 3.49 Å", "Mg2": "3 Ga (1 at 2.73 and 2 at 2.95 Å), 8 Mg at 2.99 to 3.25 Å and 1 Sn at 3.03 Å [distorted cuboctahedron]", "Mg3": "3 Ga (1 at 2.78 and 2 at 3.02 Å), 10 Mg at 3.17 to 3.65 Å and 2 Sn at 3.67 Å", "Mg4": "1 Ga at 2.77 Å, 2 Sn at 2.99 Å and 9 Mg at 3.02 to 3.50 Å", "Ga": "9 Mg at 2.73 to 3.02 Å", "Sn": "12 Mg (8 at 2.98 to 3.03 and 4 at 3.67 Å)"}, "lowest_mixture_of_other_formulas": [{"formula": "Mg5Ga2", "space_group": "Ibam", "share_of_atoms": 0.636, "formation_energy_eV_per_atom": -0.142, "structure_is_from": "the Materials Project"}, {"formula": "Mg2Sn", "space_group": "Fm-3m", "share_of_atoms": 0.273, "formation_energy_eV_per_atom": -0.26, "structure_is_from": "the Materials Project"}, {"formula": "Mg", "share_of_atoms": 0.091}], "energy_above_that_mixture_meV_per_atom": 52}, "notes_on_the_results": {"notes": ["No moments survive from a start with parallel spins."]}, "run_times": {"relaxation_and_ground_state": ["The learned potential PET-MAD, first guess at the structure, which DFT may not use (11 atoms): 16 s on 4 vCPUs (AMD EPYC).", "r²SCAN single point, 2 runs (11 atoms): 9 s (135 k-points, light settings) and 15 s (48 k-points, spin-polarised) on 4 vCPUs (AMD EPYC).", "r²SCAN single point, 2 runs (11 atoms): 10 s (384 k-points) and 10 s (135 k-points, spin-polarised, light settings) on 16 vCPUs (AMD EPYC).", "r²SCAN relaxation (11 atoms, 160 k-points, 5 steps): 12 s on 16 vCPUs (AMD EPYC).", "r²SCAN single point with band energies (11 atoms, 192 k-points, bands at 278 k-points): 13 s on 16 vCPUs (AMD EPYC).", "r²SCAN single point with density of states (11 atoms, 100 k-points, 800-point k-mesh for the density of states): 12 s on 16 vCPUs (AMD EPYC).", "r²SCAN+SOC single point with density of states (11 atoms, 100 k-points, 800-point k-mesh for the density of states): 38 s on 16 vCPUs (AMD EPYC).", "Together these used 28 vCPU-minutes."]}}